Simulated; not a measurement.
{"formula": "CsMn(SCN)3", "space_group": "P2_1/c", "property": "band gap", "method": {"name": "HSE06, without phonons or spin–orbit coupling", "program": "dft"}, "notes": ["Whether the gap is direct is judged in the zone of the magnetic cell, which is twice as large as the crystal's primitive cell and folds its bands.", "Excitations within a partly filled d shell can absorb light far below this gap.", "The remaining notes are on the crystal's structure and ground state.", "r²SCAN can choose the wrong magnetic order, or give one to a crystal that really has none."], "structure": {"cell": {"a": 5.681, "b": 13.665, "c": 13.547, "beta": 109.08}, "sites": [["Cs", "4e", 0.071, 0.2206, 0.2148], ["Mn", "2a", 0, 0, 0], ["Mn", "2d", 0.5, 0, 0.5], ["C", "4e", 0.0369, 0.5961, 0.0758], ["C", "4e", 0.3236, 0.5494, 0.738], ["C", "4e", 0.4812, 0.6224, 0.4944], ["N", "4e", 0.1535, 0.0611, 0.426], ["N", "4e", 0.2093, 0.5028, 0.6654], ["N", "4e", 0.2783, 0.5911, 0.4738], ["S", "4e", 0.239, 0.1671, 0.9776], ["S", "4e", 0.2956, 0.6482, 0.0783], ["S", "4e", 0.4797, 0.6157, 0.8383]], "relaxed_in": "r²SCAN", "starting_structure": "a measured one from the Crystallography Open Database"}, "values": {"band_gap_eV": 4.24, "gap_type": "indirect", "least_direct_gap_eV": 4.27}, "ground_state": {"method": "r²SCAN", "program": "dft", "energy_above_hull_meV_per_atom": 175, "band_gap_eV": 2.52, "magnetic_order": "antiferromagnetic"}, "notes_on_the_results": {"on_the_method": {"known_error": "We have no test on such salts of divalent manganese, and in our tests on ten ionic halides without moments, to which it gave 4 to 6 eV, HSE06 was 1.1 to 2.6 eV narrower than the measured band gap."}}, "run_times": {"this_property": ["HSE06 single point with band energies (88 atoms, 2 k-points, bands at 1 k-point, spin-polarised): 73 s on 32 vCPUs (AMD EPYC)."]}}